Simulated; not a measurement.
{"formula": "Mg3IrAg2In3", "space_group": "P-62m", "property": "Mössbauer parameters", "of": {"nucleus": "193Ir"}, "method": {"name": "r²SCAN", "program": "dft", "known_error": "These runs use's own PAW data, which differ from the ground state's."}, "notes": ["Spin–orbit coupling is left out, which can move the gradients at and beside Ir and In. In our tests it moved some heavy elements' by next to nothing, and Bi's in Bi₂Se₃ by over half."], "structure": {"cell": {"a": 7.889, "c": 3.231}, "sites": [["Mg", "3f", 0.2685, 0, 0], ["Ir", "1b", 0, 0, 0.5], ["Ag", "2c", "1/3", "2/3", 0], ["In", "3g", 0.6352, 0, 0.5]], "relaxed_in": "r²SCAN", "starting_structure": "a calculated one from the Alexandria database"}, "values": {"sites": {"Ir": {"isomer_shift_mm_per_s": -0.3, "quadrupole_splitting_mm_per_s": 0.48, "Vzz_1e21_V_per_m2": 3.09, "asymmetry": 0, "Vzz_axis": "along c"}}}, "ground_state": {"method": "r²SCAN", "program": "dft", "energy_above_hull_meV_per_atom": 34, "magnetic_order": "none"}, "notes_on_the_results": {"notes": ["The parameters are for atoms at rest. Velocities are for the γ ray of 73 keV. The splitting has the sign of eQVzz, for the ground level's tabulated quadrupole moment Q of +751 mb (Stone, IAEA, INDC(NDS)-0833, 2021).", "By Löwdin's projections in the DFT code, Ir's d orbitals hold 8.56 electrons, and dxy + dx²−y² − (dxz + dyz)/2 − dz² is +0.03, with z along the axis of Vzz. These counts move charge from anions to cations, so they compare only between sites with like neighbours, and to about 0.03 electron. A positive imbalance makes Vzz more positive, but uneven p orbitals, which aren't counted, often outweigh it.", "The isomer shift is against Ir metal, from the density at the nucleus by a straight line that is fitted to the measured shifts of 7 sites. So few sites make the known error itself unsure, and five of them are complex ions, which we calculated in salts of our own choice."]}, "run_times": {"this_property": ["r²SCAN single point with electric field gradients (9 atoms, 3,025 k-points): 2.1 min on 4 vCPUs (Intel Xeon).", "r²SCAN single point with electric field gradients on a coarser k-mesh as a check (9 atoms, 1,280 k-points): 72 s on 4 vCPUs (Intel Xeon).", "r²SCAN single point (9 atoms, 735 k-points): 55 s on 4 vCPUs (AMD EPYC).", "Together these used 17 vCPU-minutes."]}}